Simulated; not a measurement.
{"material": "amorphous SiO₂/largely crystalline HfO₂ with an oxide layer of 50% Lu and 50% Nb, at 3.6×10¹⁴ cations/cm²", "family": "thinner and thicker dipole layers between amorphous silica and largely crystalline hafnia", "design": {"dopant": "Lu", "codopant": "Nb", "share": 50, "cations": 4}, "added_cations_1e14_per_cm2": {"Lu": 1.81, "Nb": 1.81}, "method": "Learned potentials made this structure. NEP89 quenched the two films, and PET-MAD relaxed them, and then, with every mass set to 25 u, melted the middle of the stack at 5000 K, held it at 3200 K for 4.5 ps, cooled it to 1400 K in 9 ps and then to 100 K, and relaxed it. r²SCAN at 500 eV (PAW, Γ point, dipole correction) then relaxed it for up to 12 steps, towards 0.12 eV/Å. Atoms tagged 0 stayed where the potentials put them, and those tagged 2 moved as one body. The undoped stacks' and crystalline oxides' values were calculated beforehand in the DFT code, with the same PAW files. A threshold shift is the vacuum step of a blank, which is the same stack with a layer of HfO₂, less this stack's. The blank's layer has as many cations as this one. What HSE06 adds to the blank is taken from a blank with eight. No cell was tested for whether bonds still join the silica to the hafnia.", "check_against_measurements": "At this dose the method failed its check. With La, Al and Y, mean shifts from the blank were 0.165 V off, where predicting no shift gives 0.166, though the three came out in the measured order. From the stack with no layer, which wasn't the check's zero, they were 0.05 V off. The measured values were interpolated or scaled from other doses, and the other elements and quantities are unchecked at this one. No measured shift was compared for Lu. No measured shift was compared for Nb.", "limits": "There is no silicon channel, gate metal or fixed charge, and the layer was put at the interface by hand. The potentials have no explicit long-range electrostatics. PET-MAD's energies favour large dipoles more than r²SCAN's do, so it probably exaggerates differences between layers. The slab's free faces can set its gap. The melt's height is fixed by an assumed volume for each oxide, which the added thickness mostly repeats.", "note": "This is one small glass. Its step scatters from glass to glass by 0.6 to 1.2 V, depending on the layer, so only the mean of many is a prediction. A state's shares are as the DFT code divides it among the atoms, and another division would give other shares.", "zero_of_the_shifts": "The blank only adds HfO₂ to HfO₂, which should shift nothing, yet its vacuum step lies 0.21 ± 0.05 V from that of the stack with no layer, for an unknown cause. So the zero of these shifts is unsure by about that much, and those from the blank were mostly more negative than the measured ones. This layer's mean shift is negative from the blank and positive from the stack with no layer, so the calculation doesn't show which way it moves a threshold.", "threshold_shift_of_all_cells_V": {"mean": -0.045, "standard_error": 0.076, "cells": 127, "mean_from_the_stack_with_no_layer": 0.175}, "r2SCAN": {"vacuum_step_hafnia_less_silica_eV": -1.534, "slab_gap_eV": 3.37, "highest_filled_state_shares": {"Si": 0.0, "O": 0.95, "Hf": 0.05, "Nb": 0.0, "Lu": 0.0}, "lowest_empty_state_shares": {"Si": 0.0, "O": 0.3, "Hf": 0.04, "Nb": 0.65, "Lu": 0.01}, "threshold_shift_V": -0.874, "largest_force_left_eV_per_angstrom": 0.146, "dopants": {"Lu": {"effective_coordination_number": 6.07, "oxygen_bond_angstrom": 2.25, "share_of_its_oxygens_on_Si": 0.33, "share_of_its_oxygens_on_Hf": 0.83}, "Nb": {"effective_coordination_number": 4.55, "oxygen_bond_angstrom": 1.952, "share_of_its_oxygens_on_Si": 0.3, "share_of_its_oxygens_on_Hf": 0.8}}, "Si_O_Si_bridges": 41, "oxygens_on_one_Si": 14, "O_O_bonds": 0}, "structure_from_the_learned_potentials": {"cell_angstrom": [10.5, 10.5, 28.0], "elements": "Si O O O O O Si O O O O O Si Si O Si O O O Si O O O Si O Si Si Si O O Si Si O Si Si Si O O O Si Si O Si O O Si O O O O O Si O Si O O O O Si O Si O Si O O O O O O O O O O O O O O O Hf Hf O O O O O Hf Hf Hf Hf O O O O O O O Hf O Hf Hf O Hf O Hf Hf O O O O O Hf O O O O O O Hf O O O Hf O O Hf Hf O Hf O O Hf O Hf Hf O Hf O O O O O O Hf Hf O Nb Nb Lu O O O O Lu O O O", "tags": "110111110011111110000100100001110110001000001000001010101010001011100111111222121221212111212211212222212221112112122112121111122212212211122211111111111111", "positions_angstrom": [[0.795, 3.58, 10.528], [3.207, 6.43, 10.557], [5.498, 1.942, 7.774], [5.25, 7.862, 11.6], [10.228, 4.2, 11.572], [7.677, 6.18, 11.879], [2.133, 6.198, 9.356], [5.71, 3.336, 14.011], [8.62, 5.064, 6.675], [3.021, 6.167, 7.981], [4.704, 0.352, 14.606], [7.636, 3.8, 11.011], [6.3, 8.992, 11.035], [8.842, 3.513, 12.073], [4.792, 5.441, 12.489], [8.626, 8.783, 13.099], [5.762, 5.673, 10.168], [2.45, 4.68, 5.772], [6.457, 4.384, 8.003], [3.416, 8.642, 6.236], [3.221, 0.674, 7.414], [8.204, 5.771, 9.26], [1.993, 8.897, 7.031], [6.089, 3.212, 6.952], [1.356, 9.414, 15.196], [8.752, 9.887, 7.297], [2.376, 6.126, 6.466], [6.188, 8.374, 7.786], [5.011, 3.895, 5.949], [3.682, 1.475, 9.867], [4.712, 6.398, 11.177], [3.249, 1.922, 11.369], [9.232, 0.253, 5.997], [7.32, 5.359, 10.563], [3.614, 7.019, 15.56], [0.744, 7.982, 7.558], [3.233, 3.182, 7.767], [9.786, 8.64, 7.469], [1.088, 7.441, 9.09], [7.53, 5.58, 7.79], [8.826, 3.444, 6.576], [0.48, 1.343, 7.614], [0.002, 1.269, 6.055], [3.533, 9.895, 5.205], [1.3, 4.803, 9.58], [3.462, 3.5, 6.168], [7.404, 2.807, 6.104], [4.726, 8.61, 7.169], [8.807, 0.345, 8.616], [3.287, 2.171, 5.261], [2.787, 7.623, 16.885], [3.953, 1.818, 8.316], [3.172, 3.928, 13.822], [2.821, 0.724, 5.808], [4.614, 2.738, 11.916], [9.991, 2.781, 5.648], [9.004, 1.919, 12.24], [9.069, 2.975, 8.118], [8.928, 1.126, 13.672], [6.768, 6.92, 7.368], [9.789, 1.638, 8.675], [0.836, 6.633, 6.628], [4.538, 3.975, 13.052], [7.237, 9.408, 7.123], [3.041, 0.821, 12.534], [0.085, 2.211, 9.962], [9.24, 5.83, 15.361], [3.229, 7.18, 5.554], [1.272, 0.677, 5.294], [9.668, 7.53, 13.312], [7.36, 0.979, 13.994], [6.267, 8.722, 9.404], [2.186, 3.536, 17.79], [9.727, 1.94, 14.79], [6.506, 5.923, 15.084], [9.962, 5.358, 22.746], [1.905, 5.364, 22.785], [7.473, 3.616, 20.977], [2.756, 0.323, 14.584], [0.757, 0.108, 22.366], [2.094, 3.021, 11.302], [10.0, 3.608, 20.788], [1.906, 8.857, 22.785], [9.882, 3.612, 17.527], [4.707, 5.37, 22.727], [7.912, 3.619, 18.354], [3.338, 8.863, 21.25], [4.157, 3.554, 18.543], [8.001, 6.181, 13.837], [7.773, 9.746, 16.477], [4.708, 1.869, 22.728], [7.823, 8.889, 11.677], [9.999, 7.11, 20.789], [4.748, 7.115, 20.768], [3.287, 8.993, 19.156], [0.937, 4.729, 15.401], [8.59, 5.366, 21.273], [3.676, 1.733, 19.155], [8.59, 1.866, 21.272], [0.758, 7.11, 22.367], [7.476, 7.118, 20.977], [5.998, 0.118, 22.36], [4.707, 8.867, 22.724], [5.648, 1.149, 13.152], [0.759, 3.609, 22.367], [2.219, 0.11, 20.967], [4.747, 3.613, 20.772], [0.119, 7.855, 16.993], [2.576, 6.94, 14.364], [3.463, 5.304, 19.197], [6.0, 3.617, 22.36], [0.094, 10.454, 17.681], [8.685, 8.84, 19.139], [7.147, 5.368, 22.79], [6.422, 0.686, 18.282], [2.222, 3.613, 20.97], [9.963, 8.866, 22.744], [2.602, 3.697, 15.706], [6.016, 4.326, 18.088], [1.909, 1.859, 22.785], [0.671, 5.945, 18.705], [6.0, 7.117, 22.357], [8.577, 4.151, 13.554], [4.931, 7.941, 15.375], [9.627, 3.825, 15.474], [0.69, 4.102, 18.926], [3.103, 10.447, 16.894], [3.339, 1.862, 21.253], [7.15, 1.869, 22.795], [7.472, 0.119, 20.978], [4.581, 10.496, 18.478], [7.147, 8.869, 22.791], [3.338, 5.365, 21.252], [5.876, 4.253, 15.91], [2.219, 7.113, 20.966], [8.59, 8.868, 21.271], [5.579, 8.672, 17.776], [4.053, 5.506, 16.15], [8.595, 1.912, 19.12], [4.746, 0.116, 20.772], [9.967, 1.86, 22.741], [9.998, 0.106, 20.786], [9.472, 7.076, 18.471], [8.36, 0.062, 18.214], [8.62, 5.294, 19.157], [6.718, 8.215, 16.225], [1.463, 9.397, 17.069], [4.147, 7.201, 18.528], [5.789, 10.434, 11.588], [7.753, 7.083, 17.235], [9.473, 10.118, 13.423], [7.694, 3.477, 16.334], [0.56, 6.99, 14.983], [4.403, 2.981, 16.566], [1.978, 1.909, 15.22], [7.512, 8.266, 14.229]]}, "structure_after_r2SCAN": {"cell_angstrom": [10.5, 10.5, 28.0], "elements": "Si O O O O O Si O O O O O Si Si O Si O O O Si O O O Si O Si Si Si O O Si Si O Si Si Si O O O Si Si O Si O O Si O O O O O Si O Si O O O O Si O Si O Si O O O O O O O O O O O O O O O Hf Hf O O O O O Hf Hf Hf Hf O O O O O O O Hf O Hf Hf O Hf O Hf Hf O O O O O Hf O O O O O O Hf O O O Hf O O Hf Hf O Hf O O Hf O Hf Hf O Hf O O O O O O Hf Hf O Nb Nb Lu O O O O Lu O O O", "tags": "110111110011111110000100100001110110001000001000001010101010001011100111111222121221212111212211212222212221112112122112121111122212212211122211111111111111", "positions_angstrom": [[0.745, 3.567, 10.553], [3.142, 6.502, 10.538], [5.498, 1.942, 7.774], [5.179, 7.903, 11.577], [10.151, 4.228, 11.542], [7.544, 6.212, 11.867], [2.103, 6.188, 9.344], [5.515, 3.446, 13.998], [8.62, 5.064, 6.675], [3.021, 6.167, 7.981], [4.596, 0.463, 14.65], [7.559, 3.825, 10.994], [6.231, 9.033, 11.014], [8.762, 3.56, 12.063], [4.631, 5.466, 12.429], [8.443, 8.826, 13.105], [5.684, 5.702, 10.135], [2.45, 4.68, 5.772], [6.457, 4.384, 8.003], [3.416, 8.642, 6.236], [3.221, 0.674, 7.414], [8.167, 5.786, 9.272], [1.993, 8.897, 7.031], [6.089, 3.212, 6.952], [1.032, 9.313, 15.145], [8.752, 9.887, 7.297], [2.376, 6.126, 6.466], [6.188, 8.374, 7.786], [5.011, 3.895, 5.949], [3.645, 1.479, 9.85], [4.643, 6.445, 11.141], [3.163, 1.842, 11.351], [9.232, 0.253, 5.997], [7.239, 5.382, 10.547], [3.222, 7.105, 15.39], [0.744, 7.982, 7.558], [3.233, 3.182, 7.767], [9.786, 8.64, 7.469], [1.053, 7.421, 9.08], [7.53, 5.58, 7.79], [8.826, 3.444, 6.576], [0.48, 1.343, 7.614], [0.002, 1.269, 6.055], [3.533, 9.895, 5.205], [1.318, 4.768, 9.61], [3.462, 3.5, 6.168], [7.404, 2.807, 6.104], [4.726, 8.61, 7.169], [8.807, 0.345, 8.616], [3.287, 2.171, 5.261], [2.18, 7.554, 16.631], [3.953, 1.818, 8.316], [3.001, 4.019, 13.822], [2.821, 0.724, 5.808], [4.459, 2.762, 11.908], [9.991, 2.781, 5.648], [8.98, 1.982, 12.277], [9.069, 2.975, 8.118], [8.778, 1.173, 13.681], [6.768, 6.92, 7.368], [9.789, 1.638, 8.675], [0.836, 6.633, 6.628], [4.351, 4.017, 13.006], [7.237, 9.408, 7.123], [3.098, 0.654, 12.433], [0.045, 2.202, 9.975], [8.898, 5.892, 15.489], [3.229, 7.18, 5.554], [1.272, 0.677, 5.294], [9.439, 7.552, 13.4], [7.198, 1.092, 13.926], [6.225, 8.736, 9.392], [1.64, 3.335, 17.472], [9.468, 1.975, 14.882], [6.107, 6.125, 14.897], [9.303, 5.279, 22.534], [1.246, 5.285, 22.573], [6.814, 3.537, 20.765], [2.708, -0.041, 14.508], [0.098, 0.029, 22.154], [1.981, 2.92, 11.368], [9.341, 3.528, 20.576], [1.247, 8.778, 22.573], [9.38, 3.502, 17.521], [4.048, 5.291, 22.515], [7.373, 3.572, 18.248], [2.679, 8.783, 21.038], [3.588, 3.469, 18.31], [7.775, 6.241, 13.833], [7.221, 9.697, 16.317], [4.049, 1.79, 22.516], [7.758, 8.918, 11.627], [9.34, 7.031, 20.577], [4.089, 7.035, 20.556], [2.552, 8.927, 18.865], [0.564, 4.585, 15.23], [7.931, 5.286, 21.061], [3.112, 1.665, 18.942], [7.931, 1.786, 21.06], [0.099, 7.031, 22.155], [6.816, 7.038, 20.765], [5.339, 0.039, 22.148], [4.048, 8.788, 22.512], [5.469, 1.199, 13.13], [0.1, 3.53, 22.155], [1.56, 0.031, 20.755], [4.088, 3.534, 20.56], [-0.345, 7.938, 17.001], [2.248, 6.756, 14.194], [2.701, 5.154, 18.972], [5.341, 3.538, 22.148], [-0.39, 10.483, 17.524], [8.08, 8.779, 18.95], [6.488, 5.288, 22.578], [5.875, 0.605, 18.074], [1.563, 3.534, 20.758], [9.304, 8.787, 22.532], [2.066, 3.298, 15.395], [5.462, 4.229, 18.002], [1.25, 1.78, 22.573], [0.036, 5.828, 18.479], [5.341, 7.038, 22.145], [8.429, 4.237, 13.519], [4.313, 8.266, 15.048], [9.213, 3.856, 15.497], [0.314, 4.023, 18.769], [2.745, 10.435, 16.688], [2.68, 1.783, 21.041], [6.491, 1.79, 22.583], [6.812, 0.04, 20.766], [4.075, 10.401, 18.305], [6.488, 8.79, 22.579], [2.679, 5.286, 21.04], [5.431, 4.461, 15.831], [1.56, 7.034, 20.753], [7.93, 8.789, 21.059], [4.958, 8.578, 17.584], [3.967, 5.928, 16.311], [7.973, 1.814, 18.959], [4.087, 0.036, 20.559], [9.308, 1.78, 22.529], [9.339, 0.027, 20.574], [8.871, 7.019, 18.264], [7.876, 0.004, 18.025], [7.944, 5.298, 18.976], [6.161, 8.205, 16.004], [1.016, 9.401, 17.033], [3.53, 7.07, 18.288], [5.731, 10.47, 11.57], [7.146, 7.086, 17.082], [9.284, 10.151, 13.467], [7.227, 3.646, 16.238], [0.313, 6.944, 15.079], [3.901, 3.155, 16.304], [1.708, 1.558, 14.685], [7.216, 8.323, 14.118]]}, "run_times": ["melt and quench of 2 cells with the learned potential PET-MAD, 64 runs (156 atoms): 2,317 to 8,830 s each on 4 vCPUs (AMD EPYC, Intel Xeon).", "r²SCAN relaxation, 128 runs (156 atoms): 82 to 700 s each on 16 vCPUs (AMD EPYC, Intel Xeon).", "HSE06 single point, 4 runs (156 atoms): 394 to 645 s each on 16 vCPUs (AMD EPYC, Intel Xeon)."]}